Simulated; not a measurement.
{"formula": "Ni4Nb2O9", "space_group": "Pbcn", "property": "surface energy and band edges", "of": {"face": "(1 0 0)", "termination": "Ni2O2, with O at 0.15 Å beneath it as cut"}, "method": {"name": "r²SCAN+U (U = 2.4 eV on Ni) on a slab, with HSE06 for the band edges that are marked so", "program": "dft", "known_error": "Magnets with a gap are untested, and on ten faces of other crystals ionisation energies were on average 0.8 eV too low in r²SCAN and 0.4 eV off in HSE06, and up to 1.7 and 1.1 too low. No slab in those tests had a U."}, "notes": ["The slab was started in the crystal's magnetic order, and no other was tried at the face.", "The band edges are the crystal's own, and leave out the face's states in the gap.", "The moments are sizes, for each element's outermost atoms, however deep those lie. Each is within a sphere whose radius is about 0.4 of its atom's shortest bond, so a change in that bond at the face changes the value by that alone.", "The cut breaks 22.0 Ni–O (1.98 to 2.19 Å) bonds per nm², for the two new faces together.", "With a U, the d or f electrons at a face may have several states, and no other was sought.", "The slab is bare and stoichiometric. A learned potential (PET-OMat) chose its cut and starting positions, from which r²SCAN+U relaxed it, with its middle held. A reconstruction may have been missed.", "The remaining notes are on the crystal's structure and ground state.", "In our tests on oxides of divalent Mn or Ni, the gap in r²SCAN with a U was mostly too narrow, by up to 1.8 eV.", "r²SCAN+U can choose the wrong magnetic order, or give one to a crystal that really has none."], "structure": {"cell": {"a": 8.734, "b": 5.078, "c": 14.343}, "sites": [["Ni", "8d", 0.1638, -0.004, 0.187], ["Ni", "8d", 0.1649, 0.0067, 0.502], ["Nb", "8d", 0.0303, 0.5041, 0.8551], ["O", "4c", 0, 0.785, 0.25], ["O", "8d", 0.0048, 0.1652, 0.0856], ["O", "8d", 0.1491, 0.348, 0.2512], ["O", "8d", 0.1654, 0.3338, 0.5967], ["O", "8d", 0.1698, 0.3288, 0.9274]], "relaxed_in": "r²SCAN+U (U = 2.4 eV on Ni)", "starting_structure": "a measured one from the Crystallography Open Database", "slab": {"atoms": 180, "thickness_A": 26.2, "surface_cell": {"a": 5.08, "b": 14.34, "gamma": 90.0}}}, "values": {"surface_energy_J_per_m2": 1.18, "ionisation_energy_eV": 6.01, "electron_affinity_eV": 3.19, "ionisation_energy_hse06_eV": 6.63, "electron_affinity_hse06_eV": 2.72, "gap_at_face_eV": 2.31, "empty_surface_states_below_conduction_bottom_eV": 0.52, "tensile_surface_stress_averaged_over_directions_N_per_m": 0.0, "outer_atoms_move_out_from_slab_middle_A": {"Ni": -0.2, "O": {"least": -0.12, "greatest": 0.06}}, "moment_within_spheres_of_topmost_atoms_μB": {"Ni": 1.59}, "their_moment_within_spheres_in_the_crystal_μB": {"Ni": 1.67}}, "ground_state": {"method": "r²SCAN+U", "program": "dft", "energy_above_hull_meV_per_atom": 12, "magnetic_order": "ferrimagnetic"}, "notes_on_the_results": {"notes": ["The remaining notes are on the crystal's structure and ground state.", "Its opposed Ni moments are equal, as in an antiferromagnet, and it counts as ferrimagnetic only because no symmetry relates their sites."]}, "run_times": {"this_property": ["The learned potential PET-OMat, first guess at the structure, which DFT may not use (60 atoms): 10 s on 4 vCPUs (Intel Xeon).", "The learned potential PET-OMat, screening and relaxations of candidate slabs, 5 runs: from 15 s (at most 96 atoms) to 22 min (at most 197 atoms, 12 faces) on 16 vCPUs, summing to 34 min.", "r²SCAN+U relaxation in a fixed cell, 2 runs (120 atoms, spin-polarised, cell with vacuum): 8 s (4 k-points, 5 steps) and 12 s (8 k-points, 6 steps) on one H100 GPU.", "r²SCAN+U relaxation in a fixed cell, 6 runs (spin-polarised, cell with vacuum): from 61 s (60 atoms, 8 k-points, 5 steps) to 17 min (180 atoms, 8 k-points, 4 steps) on 16 vCPUs (Intel Xeon), summing to 28 min.", "r²SCAN+U single point, 13 runs (spin-polarised): from 24 s (60 atoms, 6 k-points, cell with vacuum) to 13 min (180 atoms, 8 k-points, cell with vacuum) on 16 vCPUs, summing to 39 min.", "r²SCAN+U single point, 2 runs (60 atoms, spin-polarised): 93 s (32 k-points) and 1.8 min (24 k-points) on 4 vCPUs.", "r²SCAN+U single point with band energies, 5 runs (spin-polarised): from 31 s (60 atoms, 18 k-points, bands at 1 k-point) to 18 min (180 atoms, 8 k-points, bands at 22 k-points, cell with vacuum) on 16 vCPUs, summing to 40 min.", "HSE06 single point with band energies (60 atoms, 8 k-points, bands at 1 k-point, spin-polarised): 1.8 min on 32 vCPUs (AMD EPYC).", "HSE06 single point, 4 runs (spin-polarised, cell with vacuum): from 5.0 min (60 atoms, 6 k-points) to 18 min (120 atoms, 3 k-points) on 16 vCPUs, summing to 38 min.", "Together these used 49 vCPU-hours and 20 s of an H100.", "These runs were for 4 cuts of its faces together."]}}